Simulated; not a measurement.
{"formula": "Sc3Zr3MnBi2", "space_group": "P-62m", "property": "magnetocrystalline anisotropy and orbital moments", "method": {"name": "r²SCAN with spin–orbit coupling, in the projected form, by second variation, summed by tetrahedra", "program": "dft", "known_error": "On 20 ferromagnetic metals in our tests, given their measured structures and orders, it had the measured easy direction for 16 and the anisotropy constant within a factor of two for 10, but another order can reverse its sign. r²SCAN has no unique form for spins that can tilt. On 60 random magnets with small cells, in the DFT code but with smearing, older PAW data and coarser k-meshes, the spin–orbit part in its multicollinear form, which we trust less, differed from the projected form's by a median of 21%, and had the other sign for 6. In the projected form, second variation came within 10% of self-consistent runs for 56 of the 58 of those that had both."}, "notes": ["These values belong to the calculated collinear order, which may well not be the real one, and another order would have others.", "With so heavy an element, second variation can be a third off a self-consistent result.", "The anisotropy is for 0 K, and includes the dipolar energy. We haven't tested the orbital moments against measurements.", "The remaining notes are on the crystal's structure and ground state.", "r²SCAN can give a metal moments that are too large, or that the real one lacks, and can choose the wrong order."], "caution": "The crystal's structure or ground state is in some doubt; see the notes after the results.", "values": {"anisotropy_constant_MJ_per_m3": 0.42, "anisotropy_energy_meV_per_magnetic_atom": 0.55, "easy_axis": "[120]", "hard_axis": "c", "direction_is_clear_of_the_k_point_error": true, "orbital_moments_μB": {"spins along [120]": {"Sc": -0.006, "Zr": -0.008, "Mn": -0.003}, "spins along a": {"Sc": -0.006, "Zr": -0.004, "Mn": -0.002}}}, "structure": {"cell": {"a": 7.793, "c": 4.013}, "sites": [["Sc", "3f", 0.3913, 0, 0], ["Zr", "3g", 0.77, 0, 0.5], ["Mn", "1a", 0, 0, 0], ["Bi", "2d", "1/3", "2/3", 0.5]], "relaxed_in": "r²SCAN", "starting_structure": "a calculated one from the Open Quantum Materials Database"}, "ground_state": {"method": "r²SCAN", "program": "dft", "energy_above_hull_meV_per_atom": 43, "magnetic_order": "antiferromagnetic", "kind_of_order_is_decided_in_this_method": false}, "notes_on_the_results": {"notes": ["In the calculated order, spins are parallel out to 4.01 Å, and opposed in 2/3 of the Mn–Mn pairs at 7.79 Å and in none at 8.03 Å. The real crystal's pattern can be another.", "Spin–orbit coupling is added to the collinear state by second variation. In r²SCAN the spin moments within atomic spheres are Sc ±0.11 and ±0.03; Zr ±0.16; Mn ±3.01 μB.", "The easiest direction is [120]. Spins along a cost 0.55 meV per magnetic atom more, and along c, the hardest, 0.57. The barrier between the first two is K = 0.42 MJ/m³, to within about 0.20 from the k-points and how they are summed. The order has less symmetry than the crystal, and this is for the domain whose spins are reversed by the shortest step along [110] and kept by that along a.", "In meV per magnetic atom, the energy along a less that along [120] is made of +0.038 from spin–orbit coupling in second variation with smearing, +0.520 from removing the smearing and −0.010 from the dipolar fields between the atoms (without a sample's shape). Half the change in each element's spin–orbit energy is Sc −0.004, Zr +0.038, Mn −0.026, Bi +0.011. That splits what two elements cause together equally between them, and would add up to the first part if second order were exact. Here the shares add up to +0.019, which is far from it, so they are at best a rough guide to which element causes the anisotropy.", "Orbital moments are means over a site's atoms, projected on orthogonalised (Löwdin) atomic orbitals, in second variation, and positive where parallel to the atom's spin.", "The dipolar part is summed over the spin density of the run without spin–orbit coupling. It leaves out each atom's field on itself, taking an atom to be all the points that lie nearest to it.", "In its projected form, r²SCAN sees the spin density only along the direction that is being tested, so a tilt of the spins away from that direction has no exchange field.", "The finest k-mesh has 3,645 points. The directions' energies are summed on it by tetrahedra, which have no smearing but converge more slowly with the k-mesh. The density, the spin and orbital moments and the elements' shares have a Gaussian smearing of 0.1 eV. The PAW data and the cutoff, of 528 eV, are the defaults of the DFT code.", "The remaining notes are on the crystal's structure and ground state.", "The magnetic order is undecided, since the lowest states are too close to rank with confidence.", "In its magnetic order, a distortion strains the crystal by up to 0.3% and shifts atoms by up to 0.02 Å, which is averaged out in the structure that is given."]}, "run_times": {"this_property": ["r²SCAN single point (18 atoms, 135 k-points, spin-polarised): 87 s on 8 vCPUs (Intel Xeon).", "NumPy and SciPy, dipolar sum over the spin density: 12 s on 8 vCPUs (Intel Xeon).", "r²SCAN single point with force-theorem magnetic anisotropy, continued from the converged state, 2 runs (18 atoms, 135 k-points, spin-polarised): 21 min (1,080-point k-mesh for the non-self-consistent bands) and 29 min (3,645-point k-mesh for the non-self-consistent bands) on 8 vCPUs (Intel Xeon).", "Together these used 6.9 vCPU-hours."]}}